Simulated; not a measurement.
{"material": "amorphous Al₃O₃N", "defect": "Ge in place of Al", "method": "These results are calculated by density functional theory, in the hybrid HSE06 unless a key names another functional. The film is modelled by 6 periodic cells, with no surface, which were chosen from 12 for a low energy and a wide gap. First the learned potential PET-MAD-S 1.6 quenched them from the melt at about 60 K/ps, with springs to keep hot anions from pairing. r²SCAN then aged each by keeping whichever of over 100 local disturbances lowered it, and r²SCAN+rVV10 relaxed it to zero stress. Plain r²SCAN then relaxed its atoms once more. Each site is a random Al atom of a cell. The film only relaxes about the defect, and isn't melted or annealed with it, so an impurity that was there during growth may be bonded otherwise. Our plane-wave PAW DFT code relaxed each charge at fixed volume and spin, first in r²SCAN (500 eV) from distorted starts and from the neighbouring charges' structures, and then in HSE06 (450 eV) from the best of those, at the k-point (¼, ¼, ¼), with Γ too for the band edges. Spin–orbit coupling and zero-point motion are left out. Charged cells have Kumagai and Oba's correction, and vertical levels that of Gake et al., both in our own code, with the film's dielectric constants from perturbation theory in r²SCAN, at Γ in one to three of its cells.", "known_error": "In our tests, mostly on vacancies, H and main-group guests in oxides and nitrides, a site's thermodynamic level in HSE06 moved by 0.05 eV in VASP at the same structures (root mean square), by 0.2 in a cell four times as large, and by 0.2 with 60% more starts, which moved a mean of six sites by 0.1. Most hardly moved, and a few by 1 eV or more. Those starts moved HSE06's vertical levels by 0.4 eV, and formation energies in both HSE06 and r²SCAN by 0.2, apart from two sites in Si₃N₄. Where we compared them, HSE06's gaps of such cells lay from about 1.5 eV under measured ones (SiO₂ and AlN) to about 1 over (Nb₂O₅), so whether a level near an edge is in a real film's gap isn't settled.", "check_against_measurements": "We found no measured level of an identified defect in an amorphous nitride. In HSE06, eleven vertical levels in amorphous oxides were 0.9 eV from measured absorption, photoemission and detrapping energies (root mean square), which misses our bar of 0.6, though an absorption also has the attraction that these leave out. The error in a change was 1.2 eV, against 2.1 for predicting none. HSE06's thermodynamic levels in two silicate glasses failed against redox potentials in melts: under 80% of pairs were in order, and changes were worse than predicting none. A melt compensates each charge and these cells don't, and the errors follow the defect's charge, by about 1 eV for each unit.", "definitions": "A level is the Fermi level at which two relaxed charges are equal in energy, whatever barrier lies between them. A vertical level keeps the atoms of its first charge, and has no attraction between electron and hole. Each method's edges are its own highest filled and lowest empty levels of the same cell with nothing added. They can be tail states, and they and the film's own traps can lie on the miscoordinated atoms that a fast quench leaves. U is the level at which a charge gains an electron less that at which it loses one. It is given only at sites where every carrier is on or beside the defect, and the spin on the Ge changes in both steps with no bond between anions made or broken, so its mean needn't be the difference of the mean levels. A carrier counts as spread if under about half of it lies in a sphere of 15 atoms' volume. So small a cell can't hold a shallow, hydrogen-like state. A state with no unpaired electron is spin-restricted. Each method has its own state of each charge, which is the lowest that it found, except that one with a spread carrier has to be 0.7 eV lower to count, and one with a carrier trapped elsewhere 0.5 eV. Charges that weren't tried can be lower, as the film itself can trap further carriers. A bond is any contact within 0.45 Å of the covalent radii's sum that no third atom bridges at over 80°. Formation energies have the Fermi level at the method's own valence edge, and exchange atoms with Ge and fcc Al. They leave out what the glass itself gained, where undoing the defect shows a gain. If the Ge held all the change, its formal valence would be the charge plus 3.", "charges_tried": ["+1", "0", "−1"], "sites": 6, "levels": [{"charges": "+1/0", "above_valence_edge_in_hse06_ev": {"mean": 3.53, "standard_deviation": 0.57, "sites": 6}, "below_conduction_edge_in_hse06_ev": {"mean": 1.04, "standard_deviation": 0.41, "sites": 6}, "above_valence_edge_by_site_in_hse06_ev": [2.88, 4.1, 4.13, 3.5, 3.74, 2.85], "above_valence_edge_in_r2scan_ev": {"mean": 2.72, "standard_deviation": 0.55, "sites": 6}}, {"charges": "0/−1", "above_valence_edge_in_hse06_ev": {"mean": 2.49, "standard_deviation": 0.48, "sites": 6}, "below_conduction_edge_in_hse06_ev": {"mean": 2.08, "standard_deviation": 0.54, "sites": 6}, "above_valence_edge_by_site_in_hse06_ev": [2.11, 2.65, 3.27, 2.1, 2.08, 2.73], "above_valence_edge_in_r2scan_ev": {"mean": 1.83, "standard_deviation": 0.45, "sites": 6}}, {"charges": "+1/−1", "above_valence_edge_in_hse06_ev": {"mean": 3.01, "standard_deviation": 0.44, "sites": 6}, "below_conduction_edge_in_hse06_ev": {"mean": 1.56, "standard_deviation": 0.39, "sites": 6}, "above_valence_edge_by_site_in_hse06_ev": [2.49, 3.37, 3.7, 2.8, 2.91, 2.79], "above_valence_edge_in_r2scan_ev": {"mean": 2.28, "standard_deviation": 0.42, "sites": 6}}], "vertical_levels": [{"from_charge": "0", "to_charge": "+1", "above_valence_edge_in_hse06_ev": {"mean": 0.96, "standard_deviation": 0.33, "sites": 6}, "below_conduction_edge_in_hse06_ev": {"mean": 3.61, "standard_deviation": 0.4, "sites": 6}, "above_valence_edge_by_site_in_hse06_ev": [0.52, 0.88, 1.53, 0.83, 1.1, 0.93]}, {"from_charge": "0", "to_charge": "−1", "above_valence_edge_in_hse06_ev": {"mean": 4.29, "standard_deviation": 0.39, "sites": 6}, "below_conduction_edge_in_hse06_ev": {"mean": 0.28, "standard_deviation": 0.41, "sites": 6}, "above_valence_edge_by_site_in_hse06_ev": [3.72, 4.29, 4.87, 4.22, 4.51, 4.13], "notes_on_hse06": ["At 1 of the 6 sites it lies within the conduction band."]}, {"from_charge": "−1", "to_charge": "0", "above_valence_edge_in_hse06_ev": {"mean": 0.88, "standard_deviation": 0.52, "sites": 6}, "below_conduction_edge_in_hse06_ev": {"mean": 3.69, "standard_deviation": 0.6, "sites": 6}, "above_valence_edge_by_site_in_hse06_ev": [0.63, 1.09, 1.63, 0.41, 0.3, 1.25]}], "u_by_charge_in_hse06_ev": {"0": {"mean": -1.04, "standard_deviation": 0.57, "sites": 6}}, "states_in_hse06": [{"charge": "+1", "sites_where_it_is_the_lowest_of_the_charges_tried_somewhere_in_the_gap": 6, "sites_by_unpaired_electrons": {"0": 6}, "bonds_of_the_added_Ge": {"O": {"mean_number": 3.3, "mean_length_angstrom": 1.79}, "N": {"mean_number": 0.8, "mean_length_angstrom": 1.82}}, "formation_energy_in_r2scan_ev": {"mean": 2.51, "standard_deviation": 0.62, "sites": 6}}, {"charge": "0", "sites_by_where_its_carriers_lie": {"on or beside the defect": 6}, "sites_where_it_is_the_lowest_of_the_charges_tried_somewhere_in_the_gap": 0, "sites_by_unpaired_electrons": {"1": 6}, "sites_by_element_with_most_spin": {"Ge": 6}, "spin_on_the_added_Ge_where_the_state_has_unpaired_electrons": {"mean": 0.43, "standard_deviation": 0.03, "sites": 6}, "bonds_of_the_added_Ge": {"O": {"mean_number": 3.2, "mean_length_angstrom": 1.94}, "N": {"mean_number": 0.8, "mean_length_angstrom": 1.9}, "Al": {"mean_number": 0.2, "mean_length_angstrom": 2.78}}, "formation_energy_in_r2scan_ev": {"mean": 5.23, "standard_deviation": 0.21, "sites": 6}}, {"charge": "−1", "sites_by_where_its_carriers_lie": {"on or beside the defect": 6}, "sites_where_it_is_the_lowest_of_the_charges_tried_somewhere_in_the_gap": 6, "sites_by_unpaired_electrons": {"0": 6}, "bonds_of_the_added_Ge": {"O": {"mean_number": 2.7, "mean_length_angstrom": 2.02}, "N": {"mean_number": 0.8, "mean_length_angstrom": 1.98}, "Al": {"mean_number": 0.3, "mean_length_angstrom": 2.62}}, "formation_energy_in_r2scan_ev": {"mean": 7.06, "standard_deviation": 0.43, "sites": 6}}], "film": {"cells": 6, "atoms_in_a_cell": {"Al": 48, "N": 16, "O": 48}, "atoms_of_all_its_cells_by_number_of_bonds_in_r2scan": {"Al": {"4": 186, "5": 93, "6": 9}, "N": {"3": 4, "4": 92}, "O": {"2": 8, "3": 255, "4": 25}}, "density_in_r2scan_rvv10_g_per_cm3": 3.16, "static_dielectric_constant_in_r2scan": 9.03, "electronic_dielectric_constant_in_r2scan": 3.19, "gap_in_hse06_ev": 4.57, "gap_in_r2scan_ev": 3.68, "cells_found_to_trap_one_hole_stably_with_nothing_added_in_hse06": "6 of 6", "level_of_that_hole_above_valence_edge_in_hse06_ev": {"mean": 0.97, "standard_deviation": 0.38, "sites": 6}, "cells_found_to_trap_one_electron_stably_with_nothing_added_in_hse06": "0 of 6"}, "run_times": ["a batch of r²SCAN relaxations in our DFT code, 76 runs (112 atoms): 11 to 470 s each on 16 vCPUs (AMD EPYC).", "a batch of r²SCAN single points in our DFT code, 6 runs (112 atoms): 9 to 14 s each on 16 vCPUs (AMD EPYC).", "a batch of HSE06 relaxations in our DFT code, 30 runs (112 atoms): 31 to 314 s each on 16 vCPUs (AMD EPYC).", "a batch of HSE06 single points in our DFT code, 12 runs (112 atoms): 21 to 339 s each on 16 vCPUs (AMD EPYC)."]}